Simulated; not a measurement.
{"formula": "NiPdCuAu", "space_group": "I-4m2", "property": "magnetocrystalline anisotropy and orbital moments", "method": {"name": "r²SCAN with spin–orbit coupling, in the projected form, by second variation, summed by tetrahedra, without the spins' canting", "program": "dft", "known_error": "On 20 ferromagnetic metals in our tests, given their measured structures and orders, it had the measured easy direction for 16 and the anisotropy constant within a factor of two for 10, but another order can reverse its sign. r²SCAN has no unique form for spins that can tilt. On 60 random magnets with small cells, in the DFT code but with smearing, older PAW data and coarser k-meshes, the spin–orbit part in its multicollinear form, which we trust less, differed from the projected form's by a median of 21%, and had the other sign for 6."}, "notes": ["With so heavy an element, second variation can be a third off a self-consistent result.", "The anisotropy is for 0 K, and includes the dipolar energy. We haven't tested the orbital moments against measurements.", "The remaining notes are on the crystal's structure and ground state.", "r²SCAN can give a metal moments that are too large, or that the real one lacks, and can choose the wrong order."], "caution": "Some of these results are doubtful; see the notes after them.", "structure": {"cell": {"a": 3.942, "c": 7.061}, "sites": [["Ni", "2a", 0, 0, 0], ["Pd", "2c", 0, 0.5, 0.25], ["Cu", "2b", 0, 0, 0.5], ["Au", "2d", 0, 0.5, 0.75]], "relaxed_in": "r²SCAN", "starting_structure": "a calculated one from the Alexandria database"}, "values": {"anisotropy_constant_MJ_per_m3": 0.023, "anisotropy_energy_meV_per_magnetic_atom": 0.008, "easy_axis": "[0.18 0 1]", "hard_axis": "[1 0 −0.06]", "direction_is_clear_of_the_k_point_error": false, "spin_magnetisation_T": 0.23, "orbital_moments_μB": {"spins along [0.18 0 1]": {"Ni": 0.069, "Pd": 0.011, "Au": 0.016}, "spins along b": {"Ni": 0.071, "Pd": 0.009, "Au": 0.015}}}, "ground_state": {"method": "r²SCAN", "program": "dft", "energy_above_hull_meV_per_atom": 80, "magnetic_order": "ferromagnetic", "kind_of_order_is_decided_in_this_method": false}, "notes_on_the_results": {"notes": ["Spin–orbit coupling is added to the collinear state by second variation. In r²SCAN the spin moments within atomic spheres are Ni 0.99 and 0.93; Pd 0.14 and 0.10; Au 0.04 μB.", "The easiest direction comes out as [0.18 0 1]. Spins along b cost 0.0080 meV per magnetic atom more, and along [1 0 −0.06], the hardest, 0.1591. The barrier between the first two is K = 0.023 MJ/m³, to within about 0.060 from the k-points and how they are summed. K is too near its error, so which direction is easier isn't settled. The order has less symmetry than the crystal, and these directions are for one of its domains.", "In meV per magnetic atom, the energy along b less that along [0.18 0 1] is made of +0.046 from spin–orbit coupling in second variation with smearing, −0.038 from removing the smearing and +0.000 from the dipolar fields between the atoms (without a sample's shape). Half the change in each element's spin–orbit energy is Ni +0.012, Pd −0.007, Cu +0.019, Au +0.072. That splits what two elements cause together equally between them, and would add up to the first part if second order were exact. Here the shares add up to +0.096, which is far from it, so they are at best a rough guide to which element causes the anisotropy.", "Orbital moments are means over a site's atoms, projected on orthogonalised (Löwdin) atomic orbitals, in second variation, and positive where parallel to the atom's spin.", "The anisotropy field 2|K|/M would be 0.260 T and the hardness 0.76, but no field, magnetic hardness or energy product is given as a value, since K's sign isn't settled.", "The dipolar part is summed over the spin density of the run without spin–orbit coupling. It leaves out each atom's field on itself, taking an atom to be all the points that lie nearest to it. With touching spheres as the atoms, it would be +0.0003 meV per magnetic atom, in place of +0.0002.", "In its projected form, r²SCAN sees the spin density only along the direction that is being tested, so a tilt of the spins away from that direction has no exchange field. Symmetry lets the spins cant when they lie along some of these directions. The projected form leaves out the energy of that canting, which can exceed the whole anisotropy, and reverse its sign.", "The finest k-mesh has 6,075 points. The directions' energies are summed on it by tetrahedra, which have no smearing but converge more slowly with the k-mesh. The density, the spin and orbital moments and the elements' shares have a Gaussian smearing of 0.1 eV. The PAW data and the cutoff, of 528 eV, are the defaults of the DFT code.", "The remaining notes are on the crystal's structure and ground state.", "The magnetic order is undecided, since an order that lay near or below parallel spins in rougher runs has no final run on this structure.", "A distortion to a lower symmetry strains the crystal by up to 0.3% and shifts atoms by up to 0.02 Å, which is averaged out in the structure that is given."]}, "run_times": {"this_property": ["r²SCAN single point (16 atoms, 225 k-points, spin-polarised): 49 s on 16 vCPUs (Intel Xeon).", "NumPy and SciPy, dipolar sum over the spin density: 3 s on 16 vCPUs (Intel Xeon).", "r²SCAN single point with force-theorem magnetic anisotropy, continued from the converged state, 2 runs (16 atoms, 225 k-points, spin-polarised): 9.5 min (1,800-point k-mesh for the non-self-consistent bands) and 38 min (6,075-point k-mesh for the non-self-consistent bands) on 16 vCPUs (Intel Xeon).", "Together these used 13 vCPU-hours."]}}